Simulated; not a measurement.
{"formula": "NaLi2TcO4", "space_group": "I-42m", "property": "relaxed structure and formation energy", "method": {"name": "r²SCAN", "program": "dft", "known_error": "On oxides and halides in our tests, it missed measured formation enthalpies by 0.07 eV per atom and volumes by 1% on average. Its competing phases and elements may have used any of our builds. Put on one zero, their energies agreed within 0.13 meV per atom in nine of ten, but about one magnetic run in fifty ended in another state."}, "notes": ["The hull is built from a list of measured and predicted phases of these elements, in the same method. Most of those were relaxed by a learned potential and then loosely by DFT, which in a few left the potential's cell as it was.", "In our tests the cohesive energies of 22 transition metals missed by 0.4 eV per atom on average, and a compound carries its elements' errors in proportion.", "The density takes Tc's mass number as 98.", "The formation energy is relative to bcc Na, bcc Li, hcp Tc and O₂ molecules.", "Our list of phases has no other structure of this formula, so none was compared.", "Technetium has no stable isotope, so this crystal is radioactive.", "Its gap is called direct or indirect in the zone of the magnetic cell, which is twice as large as the crystal's primitive cell and folds its bands.", "r²SCAN can choose the wrong magnetic order, or give one to a crystal that really has none."], "caution": "Some of these results are doubtful; see the notes after them.", "structure": {"cell": {"a": 5.149, "c": 7.032}, "sites": [["Na", "2a", 0, 0, 0], ["Li", "4d", 0, 0.5, 0.25], ["Tc", "2b", 0, 0, 0.5], ["O", "8i", 0.2099, 0.2099, 0.3561]], "relaxed_in": "r²SCAN", "before_relaxation": {"source": "a calculated one from the Alexandria database", "space_group": "I-42m", "cell": {"a": 5.138, "c": 7.618}, "sites": [["Na", "2a", 0, 0, 0], ["Li", "4d", 0, 0.5, 0.25], ["Tc", "2b", 0, 0, 0.5], ["O", "8i", 0.2106, 0.2106, 0.3623]]}}, "values": {"formation_energy_eV_per_atom": -1.872, "energy_above_hull_meV_per_atom": 69, "cohesive_energy_eV_per_atom": 4.6, "band_gap_eV": 1.65, "gap_is_direct": false, "least_direct_gap_eV": 1.79, "density_g_per_cm3": 3.54, "volume_Å3_per_atom": 11.65, "magnetic_order": "antiferromagnetic", "kind_of_order_is_decided_in_this_method": true, "net_moment_μB_per_formula_unit": 0.0, "dimensions_of_bonding": 3, "is_polar": false, "nearest_neighbours_Å": {"Tc–O": 1.83, "Li–O": 1.99, "Na–O": 2.34}, "neighbours": {"Na": "8 O (4 at 2.34 and 4 at 2.93 Å) [distorted NaO₈ triangular dodecahedron]", "Li": "4 O at 1.99 Å [LiO₄, with angles of 98 and 136°]", "Tc": "4 O at 1.83 Å [TcO₄ tetrahedron]", "O": "1 Tc at 1.83 Å, 2 Li at 1.99 Å and 2 Na at 2.34 and 2.93 Å"}, "shortest_distances_of_other_pairs_Å": {"Na–Li": 3.12, "Li–Tc": 3.12, "Na–Tc": 3.52, "Li–Li": 3.52}, "lowest_mixture_of_other_formulas": [{"formula": "Li3TcO4", "space_group": "Pmmn", "share_of_atoms": 0.667, "formation_energy_eV_per_atom": -2.018, "structure_is_from": "OQMD"}, {"formula": "Na4TcO5", "space_group": "P-1", "share_of_atoms": 0.208, "formation_energy_eV_per_atom": -1.772, "structure_is_by_analogy": true}, {"formula": "Na2TcO3", "space_group": "C2/m", "share_of_atoms": 0.125, "formation_energy_eV_per_atom": -1.815, "structure_is_by_analogy": true}], "energy_above_that_mixture_meV_per_atom": 69}, "notes_on_the_results": {"notes": ["DFT reaches this structure both by itself and after a learned potential has taken the relaxation's first steps. No distortion of lower symmetry was looked for, except any that an order of spins or orbitals brings, so the crystal may be unstable against one.", "Through its 8 O, Na shares edges with 8 Li and 2 Tc, and corners with 8 Na and 4 Tc. Through its 4 O, Li shares edges with 4 Na, and corners with 4 Li (Li–O–Li 132°) and 4 Tc. Through its 4 O, Tc shares edges with 2 Na, and corners with 4 Na and 8 Li.", "Without a U, the gap in r²SCAN of a compound with moments on an open d shell can be several times too narrow."]}, "run_times": {"relaxation_and_ground_state": ["The learned potential PET-MAD, first guess at the structure, which DFT may not use (8 atoms): 9 s on 4 vCPUs (AMD EPYC).", "r²SCAN single point, 14 runs: from 6 s (8 atoms, 75 k-points, light settings) to 21 s (16 atoms, 100 k-points, spin-polarised, light settings) on 4 vCPUs (Intel Xeon), summing to 3.2 min.", "r²SCAN single point, 2 runs (16 atoms, spin-polarised): 6 s (108 k-points, light settings) and 16 s (216 k-points) on 16 vCPUs (Intel Xeon).", "r²SCAN relaxation, 3 runs (8 atoms, spin-polarised): from 13 s (75 k-points, 2 steps) to 23 s (75 k-points, 7 steps) on 4 vCPUs (Intel Xeon), summing to 53 s.", "r²SCAN relaxation, 2 runs (16 atoms, spin-polarised): 10 s (75 k-points, 2 steps) and 19 s (60 k-points, 8 steps) on 16 vCPUs (Intel Xeon).", "r²SCAN single point with band energies, 2 runs (16 atoms, 216 k-points, spin-polarised): 13 s (bands at 15 k-points) and 15 s (bands at 56 k-points) on 16 vCPUs (Intel Xeon).", "Together these used 38 vCPU-minutes."]}}